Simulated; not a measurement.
{"formula": "Zr4TiZn3", "space_group": "P4/mmm", "property": "magnetocrystalline anisotropy and orbital moments", "method": {"name": "r²SCAN with spin–orbit coupling, in the projected form, by second variation, summed by tetrahedra", "program": "dft", "known_error": "On 20 ferromagnetic metals in our tests, given their measured structures and orders, it had the measured easy direction for 16 and the anisotropy constant within a factor of two for 10, but another order can reverse its sign. r²SCAN has no unique form for spins that can tilt. On 60 random magnets with small cells, in the DFT code but with smearing, older PAW data and coarser k-meshes, the spin–orbit part in its multicollinear form, which we trust less, differed from the projected form's by a median of 21%, and had the other sign for 6. In the projected form, second variation came within 10% of self-consistent runs for 56 of the 58 of those that had both."}, "notes": ["In the calculated order, spins are opposed in all of the Ti–Ti pairs at 3.34 Å and in none at 4.73 Å. The real crystal's pattern can be another.", "The anisotropy is for 0 K, and includes the dipolar energy. We haven't tested the orbital moments against measurements."], "caution": "The crystal's structure or ground state is in some doubt; see the notes after the results.", "values": {"anisotropy_constant_MJ_per_m3": 0.045, "anisotropy_energy_meV_per_magnetic_atom": 0.043, "easy_axis": "c", "direction_is_clear_of_the_k_point_error": true, "orbital_moments_μB": {"spins along c": {"Ti": -0.025}, "spins along a": {"Ti": -0.028}}}, "structure": {"cell": {"a": 3.342, "c": 13.624}, "sites": [["Zr", "2g", 0, 0, 0.1322], ["Zr", "2g", 0, 0, 0.378], ["Ti", "1c", 0.5, 0.5, 0], ["Zn", "1d", 0.5, 0.5, 0.5], ["Zn", "2h", 0.5, 0.5, 0.2548]], "relaxed_in": "r²SCAN", "starting_structure": "a calculated one from the Alexandria database"}, "ground_state": {"method": "r²SCAN", "program": "dft", "energy_above_hull_meV_per_atom": 15, "magnetic_order": "antiferromagnetic"}, "notes_on_the_results": {"notes": ["Spin–orbit coupling is added to the collinear state by second variation. In r²SCAN the spin moments within atomic spheres are Ti ±1.38 μB.", "The easy axis is c. Spins at right angles to it, along a, cost 0.043 meV per magnetic atom more, so K = 0.045 MJ/m³, to within about 0.005 from the k-points and how they are summed.", "In meV per magnetic atom, the energy along a less that along c is made of +0.042 from spin–orbit coupling in second variation with smearing, −0.010 from removing the smearing and +0.011 from the dipolar fields between the atoms (without a sample's shape). Half the change in each element's spin–orbit energy is Zr +0.036, Ti +0.001, Zn +0.002. That splits what two elements cause together equally between them, and would add up to the first part if second order were exact.", "Orbital moments are means over a site's atoms, projected on orthogonalised (Löwdin) atomic orbitals, in second variation, and positive where parallel to the atom's spin.", "The dipolar part is summed over the spin density of the run without spin–orbit coupling. It leaves out each atom's field on itself, taking an atom to be all the points that lie nearest to it. With touching spheres as the atoms, it would be +0.0111 meV per magnetic atom, in place of +0.0106.", "In its projected form, r²SCAN sees the spin density only along the direction that is being tested, so a tilt of the spins away from that direction has no exchange field.", "The finest k-mesh has 1,152 points. The directions' energies are summed on it by tetrahedra, which have no smearing but converge more slowly with the k-mesh. The density, the spin and orbital moments and the elements' shares have a Gaussian smearing of 0.1 eV. The PAW data and the cutoff, of 396 eV, are the defaults of the DFT code.", "The remaining notes are on the crystal's structure and ground state.", "Only some starts reach its moments, and DFT often gives such a metal moments that the real one lacks, so this one's may not be real."]}, "run_times": {"this_property": ["r²SCAN single point (16 atoms, 144 k-points, spin-polarised): 32 s on 4 vCPUs (Intel Xeon).", "NumPy and SciPy, dipolar sum over the spin density: 15 s on 4 vCPUs (Intel Xeon).", "r²SCAN single point with force-theorem magnetic anisotropy, continued from the converged state (16 atoms, 144 k-points, 1,152-point k-mesh for the non-self-consistent bands, spin-polarised): 5.3 min on 4 vCPUs (Intel Xeon).", "Together these used 24 vCPU-minutes."]}}